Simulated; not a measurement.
{"formula": "SrMg30NiO32", "space_group": "P4/mmm", "property": "refractive index and optical absorption", "method": {"name": "r²SCAN+U by independent particles, moved to HSE06's gap, without excitons, local fields, phonons or spin–orbit coupling", "program": "dft", "known_error": "We have no test on magnets, and in our tests on 54 other crystals with direct gaps over 1.2 eV, it missed the refractive index measured below the gap by 3% on average."}, "notes": ["In a magnet one shift for all transitions is crude, and those within an ion's own shell, which colour many such crystals, are missing.", "The onsets share the error of HSE06's gap. In our tests on 44 magnetic insulators of 3d metals, HSE06 missed the measured gap, mostly an edge of absorption, by 0.7 eV on average, and was usually too wide.", "The remaining notes are on the crystal's structure and ground state.", "In our tests on oxides of divalent Mn or Ni, the gap in r²SCAN with a U was mostly too narrow, by up to 1.8 eV.", "r²SCAN+U can choose the wrong magnetic order, or give one to a crystal that really has none."], "caution": "The crystal's structure or ground state is in some doubt; see the notes after the results.", "values": {"refractive_index_at_long_wavelengths": 1.7, "electronic_permittivity": 2.9, "refractive_index_at_589_nm": 1.72, "birefringence_at_long_wavelengths": 0.0, "birefringence_at_589_nm": 0.0, "abbe_number": 64, "onset_of_direct_absorption_at_1_per_μm_eV": 6.05, "onset_above_band_gap_eV": 0.49, "onset_of_direct_absorption_at_10_per_μm_eV": 6.74, "direct_absorption_at_589_nm_per_μm": 0, "efficiency_of_an_ideal_solar_cell_0.5_μm_thick_by_direct_absorption_percent": 0.0}, "structure": {"cell": {"a": 8.492, "c": 8.493}, "sites": [["Sr", "1a", 0, 0, 0], ["Mg", "1b", 0, 0, 0.5], ["Mg", "1d", 0.5, 0.5, 0.5], ["Mg", "2e", 0, 0.5, 0.5], ["Mg", "2f", 0, 0.5, 0], ["Mg", "4j", 0.2557, 0.2557, 0], ["Mg", "4k", 0.2507, 0.2507, 0.5], ["Mg", "8s", 0.2552, 0, 0.255], ["Mg", "8t", 0.2511, 0.5, 0.25], ["Ni", "1c", 0.5, 0.5, 0], ["O", "2g", 0, 0, 0.2705], ["O", "2h", 0.5, 0.5, 0.2521], ["O", "4i", 0, 0.5, 0.2536], ["O", "4l", 0.2706, 0, 0], ["O", "4m", 0.2538, 0, 0.5], ["O", "4n", 0.2525, 0.5, 0], ["O", "4o", 0.2512, 0.5, 0.5], ["O", "8r", 0.2501, 0.2501, 0.2496]], "relaxed_in": "r²SCAN+U (U = 2.4 eV on Ni)", "starting_structure": "a calculated one from the Materials Project"}, "ground_state": {"method": "r²SCAN+U", "program": "dft", "energy_above_hull_meV_per_atom": 43, "magnetic_order": "ferromagnetic", "kind_of_order_is_decided_in_this_method": false}, "notes_on_the_results": {"notes": ["Every transition is moved up by 1.11 eV, which makes the least direct gap 5.87 eV, as in HSE06. The band gap in HSE06 is 5.56 eV, and without phonons nothing is absorbed between the two. The calculated cell is nearly 32 copies of a smaller one, whose bands it folds together, so the least direct gap here may be an indirect gap of that smaller cell.", "The transition across r²SCAN+U's least direct gap, at Γ in this cell's folded zone, is weak: its Kane energy 2|p|²/m is 0.15 eV, as a mean over polarisations (0.00 across c and 0.45 along c). That is summed over the 3 transitions within about 0.03 eV of the lowest. The first transition at that point whose mean Kane energy is 1 eV or more lies 0.66 eV higher.", "Some polarisation reaches 1 per μm at 5.89 eV, and at 6.05 eV all of them do, a spread of 0.16 eV. By axis, it is first reached at 6.04 eV across c and 5.89 eV along c. In between, the strongest absorption falls back to 0.77 per μm, at 5.98 eV.", "Up to 13 eV, the mean ε₂, smoothed by 0.1 eV, has a peak of 3.5 at 10.6 eV.", "The remaining notes are on the crystal's structure and ground state.", "The magnetic order is undecided, since the lowest states are too close to rank with confidence. The spins lie 8.5 Å or more apart and hardly couple, so they would be paramagnetic at all but the lowest temperatures.", "The gap depends on the order: in r²SCAN+U and on the same k-points, another state, with opposed spins and no net moment, has a gap that is 0.06 eV wider."]}, "run_times": {"this_property": ["HSE06 single point with band energies (64 atoms, 8 k-points, bands at 3 k-points, spin-polarised): 68 s on 32 vCPUs (Intel Xeon).", "r²SCAN+U single point with independent-particle optics (64 atoms, 90 k-points, 422 bands, k·p interpolation between the k-points, spin-polarised): 1.7 min on 16 vCPUs (AMD EPYC).", "r²SCAN+U single point with independent-particle optics (64 atoms, 90 k-points, 1 k-point for the optics, 113 empty bands, spin-polarised): 72 s on 16 vCPUs (AMD EPYC).", "Together these used 83 vCPU-minutes."]}}